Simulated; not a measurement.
{"series": "Co through openings in monolayer 1T-HfS₂", "what_changes": "the opening", "about": "These values are gathered from the members' own records, and the series may have further members that aren't given here. A pair of members is compared in the methods that have both. The methods disagree on it if two put it in opposite orders, each by more than any stated margin, and it's otherwise too close to tell if one is within that margin. Signs are counted likewise. A percentage is null where the mean size is within the margin. Agreement between methods doesn't show that they're right.", "quantities": [{"quantity": "the barrier for one neutral atom to pass through, from where it lands on the upper face (0 where it falls into the opening; a low one can hide a deep trap, as it leaves out the energy to get away), in eV", "methods_and_checks": ["Plane-wave PAW DFT in our DFT code, on a neutral, free-standing sheet. r²SCAN+rVV10 (in TaS₂ and NbS₂, rev-vdW-DF2) relaxed the minima and paths, which the learned potential PET-MAD-S 1.6 proposed, and the other functionals are single points at its structures. The barriers are unchecked, as we found no measured one for a metal's passage through a known opening. Against related measurements, mostly on supported sheets or bulk crystals, r²SCAN+rVV10 missed two of our marks. Taking a top under the free atom's energy plus 0.3 eV as passable, it gave 4 of 5 reported outcomes (3 of them inferred with DFT's help), but not the only one that was blocked, Au at bilayer silica. For K on graphene it gave a binding 46% (0.46 eV) stronger, and a height just over 7% lower, than those on graphite, against marks of 25% and 7%. It met our marks on 6 bond lengths in graphene's holes (1.2% off on average; 4 are EXAFS fits of N-doped carbon powders) and on adatoms' sites and magnetism (5 of 6 right, but not Co's site). The search can miss a lower path or minimum. A second one, with other random starts and twice the effort, moved 5 of 58 random cases' barriers by over 0.1 eV: one down by 0.4 eV (53%), and four up by 8 to 14%. Another learned potential led DFT to a barrier over 0.1 eV lower in 2 of 27 (by 4 to 5%), and to such a deeper minimum in 1 of 28 (by 7% of its binding). Cells about twice as large moved 10 barriers by 0.05 eV on average (1.5% of their mean, but 45% of the smallest), and their binding energies by up to 7%, though the cases that depend most on the k-mesh weren't among them. In 4 cases VASP, on the same structures, differed by up to 0.02 eV in the barrier (at most 8%) and up to 0.13 eV in the binding energy (29% of that one)."], "members": [{"member": "no defect", "r²SCAN+rVV10": 2.42, "HSE06+rVV10": 2.48, "rev-vdW-DF2": 2.24, "RPBE": 2.31}, {"member": "one S vacancy in the upper face", "r²SCAN+rVV10": 1.43, "HSE06+rVV10": 1.81, "rev-vdW-DF2": 0.84, "RPBE": 1.3}, {"member": "two S vacancies, one in each face and as close as they can be", "note": "The finer k-mesh moved r²SCAN+rVV10's binding energy from 4.59 to 4.85 eV, so it probably depends on the cell's size too. On that mesh the guest leaves a band partly filled, which at this coverage costs an energy that a lone atom wouldn't pay.", "r²SCAN+rVV10": 1.71, "HSE06+rVV10": 1.52, "rev-vdW-DF2": 1.64, "RPBE": 1.74}], "agreement": {"margin": 0.1, "all methods": {"on_each_member's_sign": {"agree": 3, "disagree": 0}, "on_each_pair's_order": {"agree": 2, "disagree": 1}}, "HSE06+rVV10 against r²SCAN+rVV10": {"on_each_member's_sign": {"agree": 3, "disagree": 0}, "on_each_pair's_order": {"agree": 2, "disagree": 1}, "mean_difference": 0.0833, "mean_absolute_difference_as_percent_of_the_mean_size": 11.3, "mean_absolute_difference_in_changes_between_members_as_percent_of_their_mean_size": 57.6}, "rev-vdW-DF2 against r²SCAN+rVV10": {"on_each_member's_sign": {"agree": 3, "disagree": 0}, "on_each_pair's_order": {"agree": 3, "disagree": 0}, "mean_difference": -0.28, "mean_absolute_difference_as_percent_of_the_mean_size": 15.1, "mean_absolute_difference_in_changes_between_members_as_percent_of_their_mean_size": 52.5}, "RPBE against r²SCAN+rVV10": {"on_each_member's_sign": {"agree": 3, "disagree": 0}, "on_each_pair's_order": {"agree": 3, "disagree": 0}, "mean_difference": -0.07, "mean_absolute_difference_as_percent_of_the_mean_size": 4.9, "mean_absolute_difference_in_changes_between_members_as_percent_of_their_mean_size": 16.2}}}, {"quantity": "the atom's binding energy in the deepest minimum that was found at the opening with the sheet's atoms in their places, from the free atom (positive where it binds), in eV", "methods_and_checks": ["Plane-wave PAW DFT in our DFT code, on a neutral, free-standing sheet. r²SCAN+rVV10 (in TaS₂ and NbS₂, rev-vdW-DF2) relaxed the minima and paths, which the learned potential PET-MAD-S 1.6 proposed, and the other functionals are single points at its structures. The barriers are unchecked, as we found no measured one for a metal's passage through a known opening. Against related measurements, mostly on supported sheets or bulk crystals, r²SCAN+rVV10 missed two of our marks. Taking a top under the free atom's energy plus 0.3 eV as passable, it gave 4 of 5 reported outcomes (3 of them inferred with DFT's help), but not the only one that was blocked, Au at bilayer silica. For K on graphene it gave a binding 46% (0.46 eV) stronger, and a height just over 7% lower, than those on graphite, against marks of 25% and 7%. It met our marks on 6 bond lengths in graphene's holes (1.2% off on average; 4 are EXAFS fits of N-doped carbon powders) and on adatoms' sites and magnetism (5 of 6 right, but not Co's site). The search can miss a lower path or minimum. A second one, with other random starts and twice the effort, moved 5 of 58 random cases' barriers by over 0.1 eV: one down by 0.4 eV (53%), and four up by 8 to 14%. Another learned potential led DFT to a barrier over 0.1 eV lower in 2 of 27 (by 4 to 5%), and to such a deeper minimum in 1 of 28 (by 7% of its binding). Cells about twice as large moved 10 barriers by 0.05 eV on average (1.5% of their mean, but 45% of the smallest), and their binding energies by up to 7%, though the cases that depend most on the k-mesh weren't among them. In 4 cases VASP, on the same structures, differed by up to 0.02 eV in the barrier (at most 8%) and up to 0.13 eV in the binding energy (29% of that one)."], "members": [{"member": "no defect", "r²SCAN+rVV10": 3.54, "HSE06+rVV10": 2.68, "rev-vdW-DF2": 3.98, "RPBE": 3.19}, {"member": "one S vacancy in the upper face", "r²SCAN+rVV10": 4.38, "HSE06+rVV10": 3.22, "rev-vdW-DF2": 4.85, "RPBE": 3.97}, {"member": "two S vacancies, one in each face and as close as they can be", "note": "The finer k-mesh moved r²SCAN+rVV10's binding energy from 4.59 to 4.85 eV, so it probably depends on the cell's size too. On that mesh the guest leaves a band partly filled, which at this coverage costs an energy that a lone atom wouldn't pay.", "r²SCAN+rVV10": 4.85, "HSE06+rVV10": 3.63, "rev-vdW-DF2": 5.26, "RPBE": 4.36}], "agreement": {"margin": 0.1, "all methods": {"on_each_member's_sign": {"agree": 3, "disagree": 0}, "on_each_pair's_order": {"agree": 3, "disagree": 0}}, "HSE06+rVV10 against r²SCAN+rVV10": {"on_each_member's_sign": {"agree": 3, "disagree": 0}, "on_each_pair's_order": {"agree": 3, "disagree": 0}, "mean_difference": -1.08, "mean_absolute_difference_as_percent_of_the_mean_size": 25.4, "mean_absolute_difference_in_changes_between_members_as_percent_of_their_mean_size": 27.5}, "rev-vdW-DF2 against r²SCAN+rVV10": {"on_each_member's_sign": {"agree": 3, "disagree": 0}, "on_each_pair's_order": {"agree": 3, "disagree": 0}, "mean_difference": 0.44, "mean_absolute_difference_as_percent_of_the_mean_size": 10.3, "mean_absolute_difference_in_changes_between_members_as_percent_of_their_mean_size": 4.6}, "RPBE against r²SCAN+rVV10": {"on_each_member's_sign": {"agree": 3, "disagree": 0}, "on_each_pair's_order": {"agree": 3, "disagree": 0}, "mean_difference": -0.417, "mean_absolute_difference_as_percent_of_the_mean_size": 9.8, "mean_absolute_difference_in_changes_between_members_as_percent_of_their_mean_size": 10.7}}}]}